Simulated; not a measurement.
{"title": "The binding of Ag–O pairs in Mo", "host": {"structure": "body-centred cubic", "space_group": "Im-3m (229)", "sites_in_the_supercell": 108, "its_shortest_side_Å": 13.4}, "method": "Plane-wave PAW DFT in VASP 6.6.1, at 0 K and with no zero-point energy, in one periodic supercell of the ideal crystal. The learned potential PET-MAD proposed starts, and r²SCAN relaxed them. PBEsol and RPBE are single points on those structures, scaled to each one's own volume, and might themselves prefer others. All three share r²SCAN's corrections for a denser k-mesh and for elastic images. Relaxations were at a fixed lattice, at 420 eV on a 2×2×2 Γ-centred mesh. The pairs' began shaken, and any symmetry that they nearly ended with was then made exact. The guests' values are from final single points at 500 eV, on a 3×3×3 Γ-centred mesh, with Gaussian smearing of 0.2 eV extrapolated to none. The denser mesh is 5×5×5 Γ-centred, with r²SCAN's density held, so VASP warns of its stress and forces, which aren't used. The potential relaxed 37 placings of the pair, and r²SCAN 3 of those: the nearest few, and the potential's lowest. So a lower form, or a bound one further apart, can have been missed. Sites are compared without the correction for images, with a replaced atom going to the bulk. No run with a guest had spin.", "definitions": "A binding energy is the total energy of the two lone guests' cells, less that of the pair's cell and the perfect one, so it's positive where they attract. It's corrected for each cell's elastic energy with its periodic images, by point dipoles in an anisotropic continuum, from r²SCAN's stresses and stiffness in all three methods. Each guest is on the site that r²SCAN found lowest for it alone, of those listed as tried, and may shift in a pair. Only the lowest place of each sort is given, and another, such as a second kind of void, can lie within 0.03 eV. The host lacks only the atoms that the guests replace. No further vacancy, antisite or third guest takes part, and nothing precipitates, though any of those may lie far lower. Spins are collinear, with no spin–orbit coupling. A relaxation volume is that by which the free crystal would swell, and a moment is that in the atom's own sphere. A guest's neighbours are the host's atoms up to 0.35 Å beyond its nearest. A lone guest's offset of under 0.1 Å from its site may only be left from a shaken start.", "lab_check": "Pairs of a substitutional and an interstitial guest missed our mark against measurements. For O with Ti, V and Ta in Nb, r²SCAN binds too weakly by 0.19, 0.14 and 0.24 eV (27, 25 and 80%), so its mean error is 37% of their mean binding, where the mark was 30%. The signs and the order are right. Those measurements (Lauf and Altstetter, Acta Metall. 27, 1979) rest on a model of trapping in alloys of a few per cent. No other host, and no interstitial but O, was checked.", "known_errors": "The cell's size is probably the largest error. Going from 108 to 256 atoms moved r²SCAN's binding energy of the closest pair by 0.004 eV (2%) for Al–Al in Cu and 0.005 (10%) for Cu–Cu in Al, but by 0.08 (48%) for Ti–O in Al, whose greatest fell by 0.06 (60%). So one of under about 0.1 eV may be the cell's, even where the methods agree. Relaxing at the coarser settings can leave 0.02 eV, which is 20% of a weak binding of 0.1 eV. In five cases, denser meshes moved r²SCAN's by up to 0.024 eV (at most 14% of a case's largest), and the other two methods', with the shared correction, by up to 0.04 (at most 42%). In two, a higher cutoff with harder datasets moved them by up to 0.008 eV (5%). Those tests moved a lone guest's relaxation volume by up to 1.3 Å³ (20%). A harder search with the same potential, from another seed, found no lower pair in 6 of 6 cases. All these tests were in Al or Cu, but for one of the self-consistent mesh in Mo. Halving the smearing moves a binding energy by 0.005 eV on average (5% of a weak one), and by up to 0.025. No second code has repeated these values.", "host's_volume_per_atom_Å³": {"r²SCAN": 15.7, "PBEsol": 15.36, "RPBE": 16.04}, "lone_guests_in_r²SCAN": {"Ag": {"site": "in place of Mo", "neighbours_Å": "8 Mo at 2.79, 6 Mo at 3.12", "off_its_site_Å": 0.0, "Bader_charge": -0.61, "relaxation_volume_Å³": 1.5, "principal_elastic_dipoles_eV": [2.5, 2.5, 2.5]}, "O": {"site": "between the sites", "other_sites_tried_eV_above_it": {"off-centre in a vacancy of Mo": 0.35}, "neighbours_Å": "2 Mo at 1.94, 2 Mo at 2.22, 2 Mo at 2.28", "Bader_charge": -1.28, "relaxation_volume_Å³": 8.8, "principal_elastic_dipoles_eV": [8.1, 8.1, 28.9]}}, "pairs": [{"distance_Å": 2.11, "binding_energy_eV": {"r²SCAN": 0.151, "PBEsol": 0.121, "RPBE": 0.083}, "of_which_the_corrections_eV": {"for_images": 0.002, "to_the_densest_mesh": -0.004}, "r²SCAN": {"shared_neighbours": 0, "change_in_relaxation_volume_Å³": -0.5, "host's_largest_move_Å": 0.35, "Ag": {"neighbours_Å": "4 Mo at 2.62, 1 Mo at 2.70", "off_its_site_Å": 0.52, "Bader_charge": -0.43}, "O": {"neighbours_Å": "1 Mo at 1.92, 4 Mo at 2.22", "Bader_charge": -1.23}}}, {"distance_Å": 2.61, "binding_energy_eV": {"r²SCAN": 0.625, "PBEsol": 0.589, "RPBE": 0.602}, "of_which_the_corrections_eV": {"for_images": 0.006, "to_the_densest_mesh": 0.018}, "r²SCAN": {"shared_neighbours": 2, "change_in_relaxation_volume_Å³": 0.4, "host's_largest_move_Å": 0.34, "Ag": {"neighbours_Å": "2 Mo at 2.74, 4 Mo at 2.80, 2 Mo at 3.01, 2 Mo at 3.05", "off_its_site_Å": 0.09, "Bader_charge": -0.5}, "O": {"neighbours_Å": "2 Mo at 1.94, 1 Mo at 2.03, 2 Mo at 2.24", "Bader_charge": -1.24}}}], "greatest_binding_energy_of_these_eV": {"r²SCAN": 0.625, "PBEsol": 0.589, "RPBE": 0.602}, "the_methods'_agreement": {"the_closest_form": "attracts in r²SCAN, PBEsol and RPBE", "each_method's_lowest_form": "attracts in r²SCAN, PBEsol and RPBE", "methods_that_prefer_another_form_than_r²SCAN's_by_over_0.02_eV": "none"}, "pairing_constant": {"about": "The number of pairs over the product of the lone guests' numbers, all three counted per host atom, in a dilute solution at equilibrium. It's summed over the listed forms that bind, each by its number of orientations, and has no vibrational or magnetic entropy, so it's good only to an order of magnitude at best. It's less sure where a lone guest rattles on its site, as F does in Cu, whose 24 orientations could as well count as one. The guests may not move fast enough to reach it.", "log10_at_100_°C": {"r²SCAN": 9.0, "PBEsol": 8.6, "RPBE": 8.7}, "log10_at_400_°C": {"r²SCAN": 5.3, "PBEsol": 5.0, "RPBE": 5.1}}, "atoms_near_r²SCAN's_lowest_pair_Å": "Ag 0.00 0.00 0.00; O 1.85 -1.85 0.00; Mo 1.64 -1.64 -1.92; Mo 1.64 -1.64 1.92; Mo 3.28 -3.28 0.00; Mo 3.20 -0.06 0.00; Mo 0.06 -3.20 0.00; Mo -1.55 1.55 1.63; Mo -1.55 1.55 -1.63; Mo 1.68 1.54 1.63; Mo -1.54 -1.68 1.63; Mo 1.68 1.54 -1.63; Mo -1.54 -1.68 -1.63; Mo 0.07 3.05 0.00; Mo -3.05 -0.07 0.00; Mo 0.05 -0.05 3.19; Mo 0.05 -0.05 -3.19; Mo 4.82 -1.64 1.60; Mo 1.64 -4.82 1.60; Mo 4.82 -1.64 -1.60; Mo 1.64 -4.82 -1.60", "doubts": ["Some of these results are doubtful; see the notes after them."], "notes_on_the_results": {"doubts": ["r²SCAN's binding energy is still +0.62 eV in the farthest form, so further shells, and the guests' periodic images, may matter too."]}, "run_times": ["a reference's energy against its size, by r²SCAN in VASP (1 atoms): 62 s on 32 vCPUs (AMD EPYC).", "a reference's energy against its size, by PBEsol in VASP (1 atoms): 46 s on 32 vCPUs (AMD EPYC).", "a reference's energy against its size, by RPBE in VASP (1 atoms): 48 s on 32 vCPUs (AMD EPYC).", "a relaxation by r²SCAN at the quick settings, in VASP, 9 runs (108 to 109 atoms): 2,053 to 25,163 s each on 32 vCPUs (AMD EPYC, Intel Xeon).", "the strained host, for its stiffness, by r²SCAN in VASP, 6 runs (1 atoms): 311 to 1,766 s each on 32 vCPUs (AMD EPYC).", "tests of the perfect cell for a distortion and a moment, by r²SCAN in VASP (108 atoms): 12,443 s on 32 vCPUs (AMD EPYC).", "a single point by r²SCAN at the final settings, and on a denser mesh with its density held, in VASP, 7 runs (108 to 109 atoms): 3,865 to 10,790 s each on 32 vCPUs (AMD EPYC, Intel Xeon).", "a search with the learned potential PET-MAD, 6 runs: 28 to 163 s each on 8 vCPUs (AMD EPYC, Intel Xeon).", "a single point by PBEsol at the final settings, in VASP, 5 runs (108 to 109 atoms): 820 to 1,703 s each on 32 vCPUs (AMD EPYC).", "a single point by RPBE at the final settings, in VASP, 5 runs (108 to 109 atoms): 1,165 to 3,219 s each on 32 vCPUs (AMD EPYC)."]}